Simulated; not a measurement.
{"molecule": "Rh(N2)", "what": "The cross section and rate for the ionisation of (dinitrogen)rhodium by electrons, with its polarisability, in the gas", "formula": "N2Rh", "ligands": {"N2": "dinitrogen"}, "about": "Each species is calculated as one molecule in vacuum, in its lowest form found. Molecules are chosen to fill series, and some have never been made.", "series": ["The ions of M(N2), in the gas", "The ions of RhL (L neutral), in the gas"], "method": {"structure": "The lowest form found of the neutral, a doublet, from starts that the learned potential OrbMol-v2 proposed. It was relaxed in ωB97X-D3(BJ), in PySCF.", "cross_section": "The binary-encounter-Bethe (BEB) model of Kim and Rudd (Phys. Rev. A 50, 3954), a formula with no fitted constant, on the binding and kinetic energies of Hartree–Fock orbitals from PySCF 2.15.1. Those are in def2-TZVP. The level with the largest share (52%) of the orbital that ωB97X-D3(BJ)'s ion lacks is moved to ωB97M-V's vertical ionisation energy, as is any that lies above that, and the others keep Hartree–Fock's energies, which are often too deep. The rates depend strongly on those levels, so they're rougher than the peak. It's the total over all the ions that a collision gives, but leaves out excitation followed by autoionisation. Orbitals of like energies are listed together. Atoms beyond Ne have that basis uncontracted, and SBKJC core potentials, after Huo and Kim (Chem. Phys. Lett. 319, 576). Ionisation from those cores is left out.", "on_G₀W₀'s_levels": "The same sum, on ωB97X-D3(BJ)'s orbitals in that basis, with their binding energies from PySCF's G₀W₀ (density-fitted, by analytic continuation), and with no level moved. Each estimates a band of the photoelectron spectrum, without spin–orbit coupling, though beyond about 20 eV a real band often breaks up into satellites. Levels that DFT puts deeper than 40 eV only keep DFT's energies, and are marked so. A level's make-up is Löwdin's, in the free atoms' orbitals. Each spin has levels of its own, which only roughly stand for the ion's multiplets.", "dipole_and_polarisability": "ωB97M-V without its VV10 term, in PySCF, with all electrons in x2c-TZVPPall and diffuse functions. The polarisability is the electronic part alone, from the dipole in small static fields."}, "checks_against_measurements": ["On 1 measured peak cross section of a transition metal's compound, BEB on Hartree–Fock's levels is off by 0.30 Å² (2.0%), but that is too few to judge. BEB on G₀W₀'s levels is off by 9.7%.", "The rates, and the cross sections away from the peak, aren't checked.", "On 23 measured first photoelectron bands of transition metals' compounds (mostly closed shells), G₀W₀ is off by a mean of 0.25 eV (2.6%) and at most 0.7 eV, which passes the limit of 5% that was set beforehand. Their deeper levels aren't checked.", "On 16 measured polarisabilities (of hydrides, halides, three metallocenes and OsO4), ωB97M-V is off by a mean of 0.31 Å³ (3.6%), which passes the limit of 6% that was set beforehand, as do its trends. It had no case like this one, so this counts as unchecked."], "doubts": ["Some of these results are doubtful; see the notes after them."], "vertical_ionisation_energy_eV": {"ωB97M-V": 7.36, "PBE0-D3(BJ)": 7.41, "r²SCAN-D4": 7.54, "B2GP-PLYP-D3(BJ)": 7.51, "CCSD(T)": 7.42}, "Hartree–Fock_orbitals_[binding_eV,kinetic_eV,electrons]": [[5.6, 13.2, 1, "moved to the ionisation energy"], [10.7, 71.0, 2], [10.9, 73.4, 1], [11.6, 74.4, 1], [12.0, 75.5, 3], [13.1, 77.9, 1], [18.0, 44.5, 4], [18.9, 57.2, 2], [23.5, 62.2, 2], [40.9, 69.3, 2], [61.6, 64.9, 3], [65.9, 64.8, 3], [99.5, 43.2, 1], [102.8, 42.9, 1], [427.8, 602.1, 4]], "BEB_cross_section_Å²": {"8 eV": 0.143, "10 eV": 0.591, "12 eV": 1.09, "15 eV": 2.13, "20 eV": 3.6, "30 eV": 5.82, "50 eV": 7.62, "70 eV": 8.07, "100 eV": 8.0, "200 eV": 6.66, "500 eV": 4.1, "1000 eV": 2.54}, "its_peak": {"eV": 80, "Å²": 8.11}, "BEB_rate_coefficient_for_Maxwellian_electrons_m³_per_s": {"kT = 2 eV": {"with_the_methods'_highest_and_lowest_ionisation_energies": [5.9e-16]}, "kT = 3 eV": {"with_the_methods'_highest_and_lowest_ionisation_energies": [3.2e-15]}, "kT = 5 eV": {"with_the_methods'_highest_and_lowest_ionisation_energies": [1.5e-14]}, "kT = 10 eV": {"with_the_methods'_highest_and_lowest_ionisation_energies": [6.3e-14]}}, "on_G₀W₀'s_levels": {"G₀W₀_levels_[binding_eV,kinetic_eV,electrons,make-up]": [[7.0, 55.2, 1, "70% Rh 4d, 25% Rh 5s"], [7.7, 58.9, 1, "72% Rh 4d, 21% Rh 5s"], [8.0, 68.8, 2, "91% Rh 4d"], [8.3, 72.0, 1, "100% Rh 4d"], [8.6, 71.1, 3, "95% Rh 4d"], [9.3, 74.2, 1, "100% Rh 4d"], [15.5, 57.0, 2, "59% N 2p, 31% N 2s"], [16.1, 46.2, 4, "94% N 2p"], [19.4, 62.9, 2, "46% N 2s, 43% N 2p"], [34.1, 70.4, 2, "68% N 2s, 28% N 2p"], [54.6, 65.0, 4, "100% Rh 4p", "DFT's"], [55.7, 65.2, 2, "100% Rh 4p", "DFT's"], [88.2, 43.7, 2, "99% Rh 4s", "DFT's"], [394.9, 601.3, 4, "100% N 1s", "DFT's"]], "BEB_cross_section_Å²": {"8 eV": 0.126, "10 eV": 1.12, "12 eV": 2.25, "15 eV": 3.66, "20 eV": 5.78, "30 eV": 8.61, "50 eV": 10.8, "70 eV": 11.3, "100 eV": 11.1, "200 eV": 9.05, "500 eV": 5.48, "1000 eV": 3.36}, "its_peak": {"eV": 75, "Å²": 11.3}, "BEB_rate_coefficient_for_Maxwellian_electrons_m³_per_s": {"kT = 2 eV": 1.2e-15, "kT = 3 eV": 6e-15, "kT = 5 eV": 2.6e-14, "kT = 10 eV": 9.9e-14}, "agreement": "Its first level, at 6.98 eV, is 5% below ωB97M-V's vertical ionisation energy without its spin–orbit shift. Its peak is 40% above that on Hartree–Fock's levels, and its rate at kT = 3 eV is 74% above theirs."}, "in_ωB97M-V": {"dipole_moment_D": 1.9, "mean_polarisability_Å³": 7.78}, "atoms_in_ωB97X-D3(BJ)_Å": "Rh 0.000 0.000 0.000; N -1.582 0.519 0.969; N -2.486 0.815 1.523", "notes_on_the_results": {"doubts": ["Hartree–Fock's electronic state is only partly like DFT's, so the sum on its levels is rougher than usual."]}, "run_times": ["ωB97X-D3(BJ) relaxations of a neutral species, with its vibrations, and its single points in four functionals and with spin–orbit coupling, and its ions at that structure, its Hartree–Fock orbitals and its dipole in small fields, in PySCF (3 atoms): 605 s on 4 vCPUs (AMD EPYC).", "ωB97X-D3(BJ) single points of a neutral and its cation, with the neutral's Hartree–Fock orbitals and G0W0 levels, in PySCF (3 atoms): 40 s on 4 vCPUs (AMD EPYC)."]}